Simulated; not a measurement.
{"formula": "MnFePt4Ga2", "space_group": "P4/mmm", "property": "relaxed structure and formation energy", "method": {"name": "r²SCAN", "program": "our DFT code", "known_error": "On magnetic metals in our tests, it missed measured formation enthalpies by 0.08 eV per atom and volumes by 2% on average. Its competing phases and elements may have used any of our builds. Put on one zero, their energies agreed within 0.13 meV per atom in nine of ten, but about one magnetic run in fifty ended in another state."}, "notes": ["A learned potential took the relaxation's first steps, and DFT finished it. No distortion of lower symmetry was looked for, except any that an order of spins or orbitals brings, so the crystal may be unstable against one.", "The values with spin–orbit coupling rest on a further run, with no atom moved and the spins started along c. All the others leave it out. In our tests on six compounds, our DFT code and VASP differed by 0.01 eV per atom on average in the coupling's effect on the formation energy.", "The hull is built from a list of measured and predicted phases of these elements, in the same method. Most of those were relaxed by a learned potential and then loosely by DFT, which in a few left the potential's cell as it was.", "In our tests the cohesive energies of 22 transition metals missed by 0.4 eV per atom on average, and a compound carries its elements' errors in proportion.", "The states at the Fermi level are averaged over about 0.1 eV.", "A label such as Ga1 counts that element's sites, in the structure's order.", "Our list of phases has no other structure of this formula, so none was compared.", "r²SCAN puts the magnetic metals Cr, Fe and Co too low in energy beside many of their compounds, so one that has been made can seem unstable, most of all where that element is among its competing phases. In our tests, the formation energies of CoSb, Co₂P, Zr₂Co, HfCo₂, FeGe, FeSi and Cr₃Si lay about 0.1 to 0.2 eV per atom above measured ones, but those of Pt's alloys with Cr or Fe (CrPt₃, FePt, FePt₃ and Fe₃Pt) lay about as far below.", "r²SCAN can give a metal moments that are too large, or that the real one lacks, and can choose the wrong order."], "caution": "Some of these results are doubtful; see the notes after them.", "structure": {"cell": {"a": 3.964, "c": 7.352}, "sites": [["Mn", "1a", 0, 0, 0], ["Fe", "1d", 0.5, 0.5, 0.5], ["Pt", "4i", 0, 0.5, 0.2512], ["Ga", "1b", 0, 0, 0.5], ["Ga", "1c", 0.5, 0.5, 0]], "relaxed_in": "r²SCAN", "before_relaxation": {"source": "a calculated one from the Open Quantum Materials Database", "space_group": "P4/mmm", "cell": {"a": 4.074, "c": 7.109}, "sites": [["Mn", "1a", 0, 0, 0], ["Fe", "1d", 0.5, 0.5, 0.5], ["Pt", "4i", 0, 0.5, 0.2543], ["Ga", "1b", 0, 0, 0.5], ["Ga", "1c", 0.5, 0.5, 0]]}}, "values": {"formation_energy_eV_per_atom": -0.582, "energy_above_hull_meV_per_atom": 47, "cohesive_energy_eV_per_atom": 5.12, "band_gap_eV": 0.0, "states_at_fermi_level_per_eV_per_atom": 0.42, "unenhanced_sommerfeld_coefficient_mJ_per_K2_per_mol_of_atoms": 0.99, "density_g_per_cm3": 14.81, "volume_Å3_per_atom": 14.44, "magnetic_order": "ferromagnetic", "kind_of_order_is_decided_in_this_method": false, "net_moment_μB_per_formula_unit": 7.84, "formation_energy_with_spin_orbit_eV_per_atom": -0.562, "band_gap_with_spin_orbit_eV": 0.0, "states_at_fermi_level_with_spin_orbit_per_eV_per_atom": 0.39, "dimensions_of_bonding": 3, "is_polar": false, "nearest_neighbours_Å": {"Fe–Pt": 2.7, "Pt–Ga": 2.7, "Mn–Pt": 2.71}, "neighbours": {"Mn": "8 Pt at 2.71 Å and 4 Ga at 2.80 Å [cuboctahedron]", "Fe": "8 Pt at 2.70 Å and 4 Ga at 2.80 Å [cuboctahedron]", "Pt": "2 Fe at 2.70 Å, 4 Ga (2 at 2.70 and 2 at 2.71 Å), 2 Mn at 2.71 Å and 4 Pt at 2.80 Å [cuboctahedron]", "Ga1": "8 Pt at 2.70 Å and 4 Fe at 2.80 Å [cuboctahedron]", "Ga2": "8 Pt at 2.71 Å and 4 Mn at 2.80 Å [cuboctahedron]"}, "shortest_distances_of_other_pairs_Å": {"Mn–Mn": 3.96, "Fe–Fe": 3.96, "Ga–Ga": 3.96}, "lowest_mixture_of_other_formulas": [{"formula": "PtGa", "space_group": "P6_3/mmc", "share_of_atoms": 0.5, "formation_energy_eV_per_atom": -0.708, "structure_is_from": "Alexandria"}, {"formula": "FePt", "space_group": "P4/mmm", "share_of_atoms": 0.25, "formation_energy_eV_per_atom": -0.341, "structure_is_from": "the Materials Project"}, {"formula": "MnPt", "space_group": "P4/mmm", "share_of_atoms": 0.25, "formation_energy_eV_per_atom": -0.76, "structure_is_from": "the Materials Project"}], "energy_above_that_mixture_meV_per_atom": 47}, "notes_on_the_results": {"notes": ["The search of magnetic orders also led to another form, with space group P4/mmm and 14.50 Å³ per atom, which is 6 meV per atom lower, and which the energy above the hull doesn't count. That form is ferromagnetic, with moments of up to 4.04 μB within atomic spheres.", "The formation energy is relative to antiferromagnetic δ-Mn (lower in r²SCAN than its usual form), ferromagnetic bcc Fe, fcc Pt and α-Ga.", "The magnetic order is undecided, since the lowest states are too close to rank with confidence."]}, "run_times": {"relaxation_and_ground_state": ["The learned potential PET-OMat, first guess at the structure, which DFT may not use (8 atoms): 9 s on 4 vCPUs (AMD EPYC).", "Our DFT code, r²SCAN single point, 12 runs (spin-polarised): from 18 s (8 atoms, 72 k-points) to 52 s (16 atoms, 147 k-points, light settings) on 4 vCPUs (Intel Xeon), summing to 6.3 min.", "Our DFT code, r²SCAN single point, 13 runs (spin-polarised): from 9 s (16 atoms, 150 k-points, light settings) to 87 s (32 atoms, 216 k-points, light settings) on 16 vCPUs, summing to 8.6 min.", "Our DFT code, r²SCAN relaxation, 10 runs (spin-polarised): from 9 s (8 atoms, 810 k-points, 4 steps) to 4.8 min (32 atoms, 288 k-points, 4 steps) on 16 vCPUs, summing to 17 min.", "Our DFT code, r²SCAN single point with band energies (8 atoms, 1,152 k-points, bands at 175 k-points, spin-polarised): 26 s on 16 vCPUs (Intel Xeon).", "Our DFT code, r²SCAN single point with density of states (8 atoms, 216 k-points, 1,728-point k-mesh for the density of states, spin-polarised): 22 s on 16 vCPUs (Intel Xeon).", "Our DFT code, r²SCAN+SOC single point with density of states (8 atoms, 216 k-points, 1,728-point k-mesh for the density of states): 47 s on 16 vCPUs (Intel Xeon).", "Together these used 7.6 vCPU-hours."]}}